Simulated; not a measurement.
{"formula": "Li2Tl3MoF9", "space_group": "P-3m1", "property": "refractive index and optical absorption", "method": {"name": "r²SCAN+U by independent particles, moved to HSE06's gap, without excitons, local fields, phonons or spin–orbit coupling", "program": "dft", "known_error": "We have no test on magnets, and in our tests on 54 other crystals with direct gaps over 1.2 eV, it missed the refractive index measured below the gap by 3% on average."}, "notes": ["In a magnet one shift for all transitions is crude, and those within an ion's own shell, which colour many such crystals, are missing. With Tl, spin–orbit coupling could lower the edge by anything from almost nothing to about 1.2 eV, and no value from this spectrum is corrected for that. If p, d or f levels of Tl form a band edge, spin–orbit coupling mixes them, which can brighten a weak or forbidden transition, though not one that parity forbids, and can shrink the spread between polarisations.", "Spin–orbit coupling, which is left out, may change the gap and this spectrum.", "The onsets share the error of HSE06's gap. In our one test on a magnet of a 4d or 5d metal HSE06's gap was about 2 eV wider than the measured one, and in 44 magnetic insulators of 3d metals it missed by 0.7 eV on average.", "Coordinates of k are in the reciprocal axes of the conventional cell.", "The remaining notes are on the crystal's structure and ground state.", "The gap in r²SCAN+U may be too narrow, but a U on Mo or W can also open a gap in a crystal that is really a metal.", "r²SCAN+U can choose the wrong magnetic order, or give one to a crystal that really has none."], "caution": "Some of these results are doubtful; see the notes after them.", "structure": {"cell": {"a": 5.864, "c": 7.49}, "sites": [["Li", "2d", "1/3", "2/3", 0.1249], ["Tl", "1a", 0, 0, 0], ["Tl", "2d", "1/3", "2/3", 0.72], ["Mo", "1b", 0, 0, 0.5], ["F", "3e", 0.5, 0, 0], ["F", "6i", 0.1547, 0.8453, 0.3408]], "relaxed_in": "r²SCAN+U (U = 2.7 eV on Mo)", "starting_structure": "a calculated one from the Alexandria database"}, "values": {"refractive_index_at_long_wavelengths": 1.81, "electronic_permittivity": 3.29, "refractive_index_at_589_nm": 1.86, "refractive_index_at_589_nm_by_polarisation": {"across c": 1.84, "along c": 1.89}, "birefringence_at_long_wavelengths": 0.035, "birefringence_at_589_nm": 0.049, "abbe_number": null, "onset_of_direct_absorption_at_1_per_μm_eV": 2.78, "onset_above_band_gap_eV": 0.58, "onset_of_direct_absorption_at_10_per_μm_eV": 5.19, "direct_absorption_at_589_nm_per_μm": 0, "efficiency_of_an_ideal_solar_cell_0.5_μm_thick_by_direct_absorption_percent": 4.2}, "ground_state": {"method": "r²SCAN+U", "program": "dft", "energy_above_hull_meV_per_atom": 30, "magnetic_order": "ferromagnetic", "kind_of_order_is_decided_in_this_method": false}, "notes_on_the_results": {"notes": ["Every transition is moved up by 0.37 eV, which makes the least direct gap 2.27 eV, as in HSE06. The band gap in HSE06 is 2.21 eV, and without phonons nothing is absorbed between the two.", "The transition across r²SCAN+U's least direct gap, at a point near k = (0.39, 0.22, 0.5), is forbidden or nearly so: its Kane energy 2|p|²/m is under 0.01 eV. The first transition at that point whose mean Kane energy is 1 eV or more lies 3.02 eV higher.", "Direct absorption that is under 1 per μm, but can still matter in a thick piece, begins at the least direct gap of 2.27 eV.", "Some polarisation reaches 1 per μm at 2.75 eV, but from 3.58 to 3.86 eV none does, and only at 4.91 eV do they all. By axis, it is first reached at 4.91 eV across c and 2.75 eV along c. In between, the strongest absorption falls back to 0.72 per μm, at 3.83 eV.", "Up to 9 eV, the mean ε₂, smoothed by 0.1 eV, has peaks of 0.17 at 2.9 eV, 3.9 at 6.7 eV and 5.2 at 8.9 eV.", "The mean index rises by 0.0366 from 656 to 486 nm, for an Abbe number of 23.5, which doesn't count, since the crystal absorbs at or near those wavelengths.", "Sunlight (AM1.5G) offers 10.5 mA/cm² above the band gap of 2.21 eV, of which a film 500 nm thick on a mirror, with no reflection at its front, absorbs 2.4 by direct transitions. With only the radiative loss of a perfect absorber with that gap, a film's efficiency would be 4.2%.", "A weaker band lies below the main absorption, and the onset at 1 per μm may be either's.", "The remaining notes are on the crystal's structure and ground state.", "The magnetic order is undecided, since the lowest states are too close to rank with confidence.", "The gap depends on the order: in r²SCAN+U and on the same k-points, another state, with opposed spins and no net moment, has a gap that is 0.09 eV wider."]}, "run_times": {"this_property": ["HSE06 single point with band energies, 2 runs (15 atoms, 36 k-points, bands at 5 k-points, spin-polarised): 60 s to 2.6 min each on 16 vCPUs (Intel Xeon).", "PBEsol+U single point, 2 runs (15 atoms, 18 k-points, spin-polarised): 9 to 10 s each on 4 vCPUs (Intel Xeon).", "PBEsol+U search for the lowest filling of the orbitals (15 atoms, 18 k-points, spin-polarised, light settings): 39 s on 4 vCPUs (Intel Xeon).", "r²SCAN+U single point with independent-particle optics (15 atoms, 288 k-points, 115 bands, k·p interpolation between the k-points, spin-polarised): 43 s on 16 vCPUs (Intel Xeon).", "r²SCAN+U single point with independent-particle optics (15 atoms, 288 k-points, 1 k-point for the optics, 28 empty bands, spin-polarised): 30 s on 16 vCPUs (Intel Xeon).", "Together these used 81 vCPU-minutes."]}}